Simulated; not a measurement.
{"step": "TiCpCl3* + SiCl3* → TiCpCl2* + SiCl4*", "abbreviations": {"Cp": "cyclopentadienyl, C5H5"}, "face": "C49-TiSi₂(021)", "about": "Part of a network of reactions for the thermal atomic layer deposition of TiSi2 on itself. The slab was cut from the crystal at rev-vdW-DF2's lattice (a = 3.537, b = 13.585, c = 3.572 Å), and is 8.6 Å thick, with its lowest 56% of atoms held and Si outermost. In rev-vdW-DF2 it had the lowest surface energy, by only 0.1%, of 34 endings of 9 low-index faces that aren't polar, each in its smallest cell, at chemical potentials midway between those of the film's equilibria with its two neighbouring solids. In rev-vdW-DF2's tests of this slab with Cl, CO and an adatom, a finer k-mesh than the energies' moved an energy of adsorption by up to 0.010 eV (0.7%), a wider cell (where the site was the same) by 0.01 eV (0.8%), and more held layers by 0.04 eV (3.3%), where the percentages are of those energies' mean size. By rev-vdW-DF2's static energies this ending would take up more Si even at the film's Si-poor limit, so a lone fragment here binds to a face that would probably be partly covered. The solid TiSi2 of a cycle's reactions is the usual form, against which this one's static energy is -0.015 eV an atom in rev-vdW-DF2. The film is taken to be this form of the crystal, though it may grow in another, or be amorphous.", "method": "Plane-wave PAW DFT in our DFT code. rev-vdW-DF2 made the structures and vibrations, from starts that learned potentials proposed, and r²SCAN+rVV10, optB88-vdW and RPBE are single points on those structures. optB88-vdW is close kin to rev-vdW-DF2, so their agreement shows little, and RPBE has no dispersion, so it binds large fragments too weakly. A star marks what is adsorbed. Each fragment is alone in its cell on a clean face, where a film that grows is crowded and rough. Energies are electronic, with no zero-point energy unless they say so. The slab is Ti42Si84, with its lowest 70 atoms held, in a cell of 1.90 nm² by 27.5 Å, with a dipole correction. Its k-mesh is 2×2 shifted for structures and 2×2 shifted for energies, which are extrapolated from a Gaussian smearing of 0.2 eV. Each energy had a search for lower electronic states. rev-vdW-DF2's also tested for a magnet, and the other methods have spin only where it found one. Wavenumbers are with the slab held still, so by the reduced mass the stretch of a bond to one of its atoms is too low, by up to about half where that atom is much the lighter. Reactants and products are each at their lowest found, and apart, from runs that aren't among those timed here. For a metal complex that any cycle doses, a whole silane, H2, O2, O3 and N2O, that is only among the forms in which it lands from the gas. Atoms count as bonded within 1.22 times the sum of their covalent radii plus 0.1 Å, and hollows of different stacking aren't told apart.", "search": "The learned potential PET-MAD began 36 scans and 80 guesses with the bonds half made, and refined the lowest, which it also tried at 24 other places. Another learned potential climbed from 32 copies of the lowest tops. DFT tried 2 of the lowest paths, and a lower one may exist. Moves between sites and conformers are taken to be faster than the step. One calculator jumped between all these structures, which is the likely cause of any warning on its trajectory's energy.", "known_errors": ["Against 15 barriers of small molecules on Ru, Rh, Ir and NiAl, derived from measurements (three are those of functionals that match molecular beams, one of them RPBE), the mean absolute error was 0.41 eV (46% of the mean size) in rev-vdW-DF2, 0.50 (55%) in r²SCAN+rVV10, 0.35 (39%) in optB88-vdW and 0.16 (18%) in RPBE. On average rev-vdW-DF2 put the 7 from the gas 0.56 eV (77%) too low, the 5 splittings on the surface 0.29 eV (31%) too low and the 3 recombinations 0.28 eV (22%) too high. In rev-vdW-DF2, 29 differences between them of over 0.2 eV (0.87 on average) were 58% off, and 86% had the right sign. So rev-vdW-DF2 missed our pass mark (0.2 eV and 25%, with differences under 50% off and 85% right in sign). RPBE met it. Trends between faces are barely tested. No measured case had a halogen, a precursor or a large ligand, or was on Mo or a silicide.", "In all 26 whole reactions that were checked against tabulated enthalpies (of metal halides, carbonyls and RuO₄), all four methods put the way from the gaseous precursor to the film too far uphill, by a mean 1.6 to 1.9 eV a molecule (47% to 57% of the mean size). Their spread doesn't show this error, and how it's shared among the steps is unknown.", "A random 162 steps were searched again on PET-MAD alone, about three times as hard and from another seed. In rev-vdW-DF2 its top was over 0.1 eV lower (about 14% of a typical barrier) in 24, and that much higher in 11. Only 10 of the lower ones were converged saddles that lead to the products, and those were at most 0.5 eV lower.", "As a test of the program alone, VASP made r²SCAN+rVV10 single points on the same structures for 1099 steps of smaller fragments without spin. Its barriers differed from our DFT code's by a mean 0.004 eV (0.6% of their mean size), and by at most 0.03."], "outcome": "The top is a saddle that was converged on DFT's forces, with a negative curvature along its mode. DFT relaxations from its two sides gave the structures before and after it. Those could stop at 0.05 eV/Å, so either may be a shelf and no true minimum.", "top_above_the_reactants_eV": {"r²SCAN+rVV10": 1.94, "optB88-vdW": 1.48, "RPBE": 1.72}, "reaction_energy_eV": {"rev-vdW-DF2": -0.73, "r²SCAN+rVV10": -0.55, "optB88-vdW": -0.73, "RPBE": -0.72, "range": "0.18 eV, 26% of their mean size (0.18 eV without RPBE)", "signs": "agree"}, "rates": {"about": "By transition-state theory, at kT/h over the highest in free energy of the top and the two sides, with no tunnelling, diffusion or count of equivalent paths. Where two fragments meet, a constant is per site, and is to be multiplied by both coverages. The adsorbate's atoms vibrate harmonically on a rigid slab, with imaginary modes and those under 50 cm⁻¹ raised to that, which understates the entropy of what is loosely bound.", "°C": [200, 300, 400], "forward": {"rev-vdW-DF2_zero_point_change_to_the_top_eV": 0.01, "rev-vdW-DF2_prefactor_over_the_top_at_300_°C_per_s": "1.3e+12", "log10_rate_constant_per_s": {"rev-vdW-DF2": [-4.1, -1.3, 0.7], "r²SCAN+rVV10": [-8.6, -5.0, -2.5], "optB88-vdW": [-3.7, -1.0, 1.0], "RPBE": [-6.2, -3.0, -0.8], "range": [4.9, 4.0, 3.5], "range_without_RPBE": [4.9, 4.0, 3.5]}}, "backward": {"rev-vdW-DF2_zero_point_change_to_the_top_eV": -0.03, "rev-vdW-DF2_prefactor_over_the_top_at_300_°C_per_s": "1.4e+13", "log10_rate_constant_per_s": {"rev-vdW-DF2": [-10.5, -6.3, -3.4], "r²SCAN+rVV10": [-13.0, -8.4, -5.2], "optB88-vdW": [-10.1, -6.0, -3.1], "RPBE": [-12.5, -8.0, -4.8], "range": [2.9, 2.4, 2.1], "range_without_RPBE": [2.9, 2.4, 2.1]}}}, "in_rev-vdW-DF2": {"apart": {"TiCpCl3*": "Cl to 1 Si and 1 Ti (×2)", "SiCl3*": "Si to 1 Si", "TiCpCl2*": "Ti to 2 Si and 2 Ti; Cl to 2 Ti (×2)", "SiCl4*": "no bond to the slab"}, "along_the_path": {"before": {"eV_against_the_top_on_the_structures_mesh": -1.39, "parting_Ti1–Cl14_Å": 2.36, "forming_Cl14–Si16_Å": 3.54, "bonded": "Ti to 1 Si; Cl to 1 Ti (×2); Si to 1 Si"}, "top": {"eV_against_the_top_on_the_structures_mesh": 0.0, "parting_Ti1–Cl14_Å": 2.52, "forming_Cl14–Si16_Å": 2.29, "bonded": "Ti to 1 Si; Cl to 1 Ti (×2)"}, "after": {"eV_against_the_top_on_the_structures_mesh": -1.11, "parting_Ti1–Cl14_Å": 5.4, "forming_Cl14–Si16_Å": 2.04, "bonded": "Ti to 1 Si"}}, "at_the_top": {"bonds_to_the_slab_Å": {"Ti1–Si(s)": [2.78], "Cl13–Ti(s)": [2.89], "Cl14–Ti(s)": [2.82]}, "own_bonds_Å": {"Ti1–C2": 2.37, "Ti1–C4": 2.35, "C2–C4": 1.42, "Ti1–C6": 2.35, "C4–C6": 1.42, "Ti1–C8": 2.37, "C6–C8": 1.42, "Ti1–C10": 2.38, "C2–C10": 1.42, "C8–C10": 1.42, "Ti1–Cl12": 2.27, "Ti1–Cl13": 2.36, "Ti1–Cl14": 2.52, "Cl14–Si16": 2.29, "Cl15–Si16": 2.05, "Si16–Cl17": 2.05, "Si16–Cl18": 2.06}, "bader_charge_e": -0.13, "bader_charges_e": {"Ti1": 1.67, "C2": -0.13, "C4": -0.13, "C6": -0.12, "C8": -0.14, "C10": -0.15, "Cl12": -0.57, "Cl13": -0.62, "Cl14": -0.71, "Cl15": -0.72, "Si16": 2.55, "Cl17": -0.71, "Cl18": -0.71}, "work_function_eV": {"clean": 4.95, "with_it": 4.58}, "d_band_centre_of_the_bonded_atoms_when_clean_eV": 1.02, "largest_move_of_a_slab_atom_Å": 0.15, "wavenumbers_cm-1": "113i 24 32 36 45 53 54 63 70 81 85 91 95 133 144 146 155 158 183 189 242 253 262 276 322 352 407 440 528 564 587 591 807 823 828 831 832 903 912 1010 1012 1055 1059 1130 1252 1363 1364 1426 1433 3088 3116 3147 3155 3165", "structure_Å": "Ti1 0.00 0.00 2.50; C2 -0.73 2.22 2.92; H3 -0.48 3.00 2.21; C4 0.08 1.79 4.01; H5 1.06 2.20 4.27; C6 -0.58 0.72 4.66; H7 -0.20 0.16 5.51; C8 -1.79 0.48 3.97; H9 -2.51 -0.30 4.20; C10 -1.88 1.40 2.89; H11 -2.69 1.46 2.16; Cl12 1.17 -1.66 3.51; Cl13 2.00 0.96 1.70; Cl14 -1.62 -1.83 1.85; Cl15 -3.50 -4.69 2.74; Si16 -1.71 -3.74 3.10; Cl17 -0.14 -5.05 3.26; Cl18 -1.93 -2.91 4.97; Si(s) -0.50 0.36 -0.21; Ti(s) 2.06 0.93 -1.19; Ti(s) -1.84 -1.98 -0.96"}}, "notes": ["TiCpCl3* is taken as it lands from the gas, with no full bond from its Ti to the slab. A form with one may be much lower, and may be the one in which it lands on another face.", "SiCl4* is taken as it lands from the gas, with no full bond from its Si to the slab. A form with one may be much lower, and may be the one in which it lands on another face.", "Whatever has over nine atoms other than H is in a wider cell than the rest. Each energy is taken against its own cell's clean slab."], "doubts": ["Some of these results are doubtful; see the notes after them."], "notes_on_the_results": {"doubts": ["TiCpCl2* moves an atom of the slab by 1.26 Å, so it doesn't simply lie on the face as that was cut."]}, "run_times": ["a search for a fragment's poses with the learned potential PET-MAD (140 atoms): 1,338 s on 16 vCPUs (AMD EPYC).", "a search for a step's saddles with the learned potential PET-MAD (144 atoms): 6,184 s on 16 vCPUs (AMD EPYC).", "rev-vdW-DF2 search for a saddle and its ends in our DFT code, with the learned potential PET-MAD choosing the steps, 2 runs (144 atoms): 1,663 to 3,321 s each on 16 vCPUs (AMD EPYC, Intel Xeon).", "rev-vdW-DF2 relaxation of a slab in our DFT code (126 atoms): 64 s on 16 vCPUs (AMD EPYC).", "rev-vdW-DF2 single point on a slab in our DFT code, with a search for lower electronic states, 3 runs (126 to 144 atoms): 142 to 800 s each on 16 vCPUs (AMD EPYC, Intel Xeon).", "r²SCAN+rVV10 single point on a slab in our DFT code, with a search for lower electronic states, 2 runs (126 to 144 atoms): 246 to 318 s each on 16 vCPUs (Intel Xeon).", "optB88-vdW single point on a slab in our DFT code, with a search for lower electronic states, 2 runs (126 to 144 atoms): 72 to 140 s each on 16 vCPUs (AMD EPYC, Intel Xeon).", "RPBE single point on a slab in our DFT code, with a search for lower electronic states, 2 runs (126 to 144 atoms): 38 to 53 s each on 16 vCPUs (AMD EPYC, Intel Xeon).", "searches for saddles and their ends with a learned potential, and not DFT (144 atoms): 40 s on one shared H100.", "rev-vdW-DF2 force constants of an adsorbate by finite differences in our DFT code, 3 runs (144 atoms): 1,313 to 2,699 s each on 16 vCPUs (AMD EPYC, Intel Xeon)."]}